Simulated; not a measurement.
{"formula": "Y2O3", "space_group": "Ia-3", "property": "a dopant's or impurity's charge states, levels and formation energy", "of": {"defect": "interstitial B"}, "series": ["Guests between the atoms in Y2O3 (Ia-3)", "B between the atoms in different crystals"], "results": {"r²SCAN": {"method": {"name": "r²SCAN supercell at one k-point, searched from several starting structures in PBEsol, corrected for its size, and set against HSE06's band edges, with the energies of the states that are stable or nearly so from a larger supercell of 160 atoms", "program": "VASP 6.6.1 for the supercells and the alignment of the band edges, and our DFT code for the host's permittivities, gap in HSE06 and competing phases, with our own scripts for the search, the relaxations and the size correction", "known_error": "As it's run here, against 10 measured levels of interstitials (all in Si or Ge), this method was 0.08 eV off on average, or 7% of the gap (18% at worst), where guessing mid-gap is 27% off. Any that it didn't find in the gap (2) count as at its edge. That passed our mark. The tests of the method as it's run here weren't blind: the calculation, and our rules for which values count, were refined after results on those cases had been seen, though nothing was fitted to them. Formation energies were checked only for 8 interstitial 3d metals in Si, and were 0.43 eV (16%) from measured ones on average, and mostly too low.", "formation_energies": "They are VASP's, all lowered by 0.12 eV, which is our DFT code's difference from it on single points at a charge of +3, each with its own elements. That is because VASP's PAW files here are lighter."}, "values": {"host_band_gap_in_HSE06_eV": 5.65, "stable_charges": null, "transition_levels": [{"charges": "+3/+2", "above_valence_band_eV": null, "below_conduction_band_eV": null}, {"charges": "+2/+1", "above_valence_band_eV": null, "below_conduction_band_eV": null}, {"charges": "+1/0", "above_valence_band_eV": 4.51, "below_conduction_band_eV": 1.14}, {"charges": "0/-2", "above_valence_band_eV": 4.92, "below_conduction_band_eV": 0.74}, {"charges": "-2/-3", "above_valence_band_eV": 5.53, "below_conduction_band_eV": 0.13}], "formation_energy_with_fermi_level_at_valence_band_top_eV": {"+3": -8.47, "+2": null, "+1": -0.75, "0": 3.76, "-1": 8.68, "-2": 13.59, "-3": 19.12}, "formation_energy_with_fermi_level_in_mid_gap_eV": null, "growth_for_these_energies": {"favours_the_defect": "most", "chemical_potentials_from_elements_at_0_K_eV": {"B": -0.16}, "in_equilibrium_with": ["solid YB₄ from the Materials Project", "solid YBO₃ from the Materials Project"]}, "unpaired_electrons": {"+3": 0, "+2": 1, "+1": 0, "0": 1, "-2": 1, "-3": 0}}, "bader_charges": {"method": "Bader's partition of r²SCAN's density in our DFT code, on VASP's structures and spins, in units of e. They are usually much smaller than formal charges.", "by_the_cell's_charge": {"+3": {"guest": 2.39, "nearest_neighbours": [{"element": "O", "count": 3, "mean_charge": -1.6, "in_the_perfect_crystal": -1.47}]}, "+1": {"guest": 1.0, "nearest_neighbours": [{"element": "O", "count": 2, "mean_charge": -1.61, "in_the_perfect_crystal": -1.47}]}, "0": {"guest": 0.5, "nearest_neighbours": [{"element": "O", "count": 2, "mean_charge": -1.61, "in_the_perfect_crystal": -1.47}]}, "−2": {"guest": -0.65, "nearest_neighbours": [{"element": "O", "count": 1, "mean_charge": -1.58, "in_the_perfect_crystal": -1.47}]}, "−3": {"guest": -1.06, "nearest_neighbours": [{"element": "O", "count": 1, "mean_charge": -1.58, "in_the_perfect_crystal": -1.47}]}}}, "second_code": {"method": "Our DFT code repeated the stable states in r²SCAN as single points on VASP's structures and spins, with its own PAW files and its own energies of the elements. It then searched each for a lower electronic state, with the spin free and the atoms held. The structures, the band edges, any change in a larger supercell and any hydrogen-like estimate are taken from the first calculation, so those aren't checked. For a localised carrier only the closed shell at its structure was repeated, since its energy is taken from that.", "levels_above_valence_band": {"(+1/0)": {"VASP_eV": 4.51, "dft_eV": 4.53, "difference_as_percent_of_the_gap": 0.2}, "(0/−2)": {"VASP_eV": 4.92, "dft_eV": 4.91, "difference_as_percent_of_the_gap": -0.1}, "(−2/−3)": {"VASP_eV": 5.53, "dft_eV": 5.51, "difference_as_percent_of_the_gap": -0.2}}, "search_by_charge": {"+3": "It found no state more than 0.05 eV lower.", "+1": "It found no state more than 0.05 eV lower.", "0": "It found no state more than 0.05 eV lower.", "−2": "It found no state more than 0.05 eV lower.", "−3": "It found no state more than 0.05 eV lower."}}, "g0w0": {"method": "Our DFT code ran G₀W₀ from r²SCAN, without spin–orbit coupling, on the host's own cell, with a k-mesh of 2×2×2, and on the defect's closed shells, with the supercell's 80 sites and one k-point. A closed shell's quasiparticle gives the level with the atoms held, and our own code corrects that for the cell's size, taking its charge as a point. VASP's energy of the relaxation that follows is added where an electron leaves, and subtracted where one arrives. A level that takes several electrons at once is the mean of its steps. These levels weren't converged in the cell's size or checked against measurements, and a d or f level can depend strongly on the functional from which G₀W₀ starts.", "host's_gap_eV": 6.19, "levels": {"(+1/0)": {"r²SCAN's_level_as_percent_of_HSE06's_gap": 80, "G₀W₀'s_level_above_its_valence_band_eV": 4.95, "as_percent_of_its_gap": 80, "steps": [{"from_charge": 1, "to_charge": 0, "G₀W₀'s_level_with_the_atoms_held_eV": 5.99, "r²SCAN's_relaxation_energy_eV": 1.01, "change_in_a_larger_supercell_eV": -0.03}]}, "(−2/−3)": {"r²SCAN's_level_as_percent_of_HSE06's_gap": 98, "G₀W₀'s_level_above_its_valence_band_eV": 5.87, "as_percent_of_its_gap": 95, "steps": [{"from_charge": -3, "to_charge": -2, "G₀W₀'s_level_with_the_atoms_held_eV": 4.86, "r²SCAN's_relaxation_energy_eV": 1.0, "change_in_a_larger_supercell_eV": 0.01}]}}}}, "HSE06": {"method": {"name": "HSE06 supercell at one k-point, with the atoms relaxed from where r²SCAN left them after a search in PBEsol, and corrected for its size, with r²SCAN's changes of energy in a larger supercell of 160 atoms", "program": "Our DFT code, after the semilocal runs in VASP 6.6.1, with our own scripts for the search, the relaxations and the size correction", "known_error": "As it's run here, against 9 measured levels of interstitials (all in Si or Ge), this method was 0.13 eV off on average, or 12% of the gap (28% at worst), where guessing mid-gap is 26% off. Any that it didn't find in the gap (2) count as at its edge. That missed our pass mark, since it lacked over a fifth of the levels. It gave no value for 1 more. The tests of the method as it's run here weren't blind: the calculation, and our rules for which values count, were refined after results on those cases had been seen, though nothing was fitted to them."}, "values": {"host_band_gap_eV": 5.65, "stable_charges": [3, 1, 0, -1, -2, -3], "further_charges_may_be_stable": true, "transition_levels": [{"charges": "+3/+1", "above_valence_band_eV": 3.99, "below_conduction_band_eV": 1.66}, {"charges": "+1/0", "above_valence_band_eV": 4.62, "below_conduction_band_eV": 1.03}, {"charges": "0/-1", "above_valence_band_eV": 4.94, "below_conduction_band_eV": 0.71}, {"charges": "-1/-2", "above_valence_band_eV": 5.04, "below_conduction_band_eV": 0.61}, {"charges": "-2/-3", "above_valence_band_eV": 5.51, "below_conduction_band_eV": 0.14}]}}, "DD-RSH-CAM": {"method": {"name": "DD-RSH-CAM supercell at one k-point, with the atoms relaxed from where r²SCAN left them after a search in PBEsol, and corrected for its size, with r²SCAN's changes of energy in a larger supercell of 160 atoms", "program": "Our DFT code, after the semilocal runs in VASP 6.6.1, with our own scripts for the search, the relaxations and the size correction", "known_error": "As it's run here, against 9 measured levels of interstitials (all in Si or Ge), this method was 0.23 eV off on average, or 20% of the gap (54% at worst), and mostly too high, where guessing mid-gap is 26% off. Any that it didn't find in the gap (2) count as at its edge. That missed our pass mark, since it lacked over a fifth of the levels. It gave no value for 1 more. The tests of the method as it's run here weren't blind: the calculation, and our rules for which values count, were refined after results on those cases had been seen, though nothing was fitted to them."}, "values": {"host_band_gap_eV": 7.08, "stable_charges": [3, 2, 1, 0, -2, -3], "further_charges_may_be_stable": true, "transition_levels": [{"charges": "+3/+2", "above_valence_band_eV": 5.07, "below_conduction_band_eV": 2.01}, {"charges": "+2/+1", "above_valence_band_eV": 5.31, "below_conduction_band_eV": 1.77}, {"charges": "+1/0", "above_valence_band_eV": 5.77, "below_conduction_band_eV": 1.31}, {"charges": "0/-2", "above_valence_band_eV": 6.1, "below_conduction_band_eV": 0.98}, {"charges": "-2/-3", "above_valence_band_eV": 6.64, "below_conduction_band_eV": 0.44}], "capture_of_a_carrier": {"charge_before": 2, "captures": "hole", "zero_phonon_line_eV": 5.07, "relaxation_energy_eV": 1.08, "mean_phonon_energy_meV": 56, "huang_rhys_factor": 19.3, "classical_barrier_to_nonradiative_capture_eV": 3.71, "emission_peak_if_radiative_eV": 4.0, "emission_width_at_300_K_eV": 0.65}}}}, "agreement": "The functionals HSE06 and DD-RSH-CAM agree that this defect can turn positive (a donor level) or negative (an acceptor level), but not on its charges: in HSE06 it is stable at a charge of +3, +1, 0, −1, −2 and −3; in DD-RSH-CAM at +3, +2, +1, 0, −2 and −3. A level counts here however deep it is, and needn't dope the crystal. Further charges may be stable in each. The defect has no settled list of charges in r²SCAN. Of the levels that can be compared, (−2/−3) differs most: r²SCAN, HSE06 and DD-RSH-CAM put it 98%, 98% and 94% of the way up their gaps, and differ by 4% of the gap. Levels that aren't settled in r²SCAN are left out of this comparison, and may differ more. These results aren't independent: the hybrids start from r²SCAN's structures and spins, or from each other's, and try no other charge, and r²SCAN takes HSE06's band edges.", "formation_energy_from_the_elements_in_mid_gap": {"about": "The guest comes from its element at 0 K, and any atom that it replaces returns to its own, so no compound limits their chemical potentials. The Fermi level is in the middle of HSE06's gap, and each method has its own lowest charge there. The elements have r²SCAN's structures and magnetic orders in each method, but for weak moments and moves worth under 0.05 eV, and any change that r²SCAN found in a larger supercell is added in each. Unless it's noted otherwise, the r²SCAN and rev-vdW-DF2 values are VASP's, shifted by our DFT code's difference from it on single points in r²SCAN. The HSE06 value comes from the same code and supercells as its levels, with no dispersion forces. The rev-vdW-DF2 value comes from single points in VASP on r²SCAN's structures and spins, at each charge within 0.5 eV of the lowest in r²SCAN. HSE06's and rev-vdW-DF2's formation energies haven't been checked against measurements.", "r²SCAN": {"no_value": "It isn't settled in this method."}, "HSE06": {"program": "our DFT code", "charge": 3, "energy_eV": -0.45, "by_charge_with_fermi_level_at_valence_band_top_eV": {"+3": -8.93, "+1": -0.94, "0": 3.68, "−1": 8.62, "−2": 13.66, "−3": 19.17}}, "rev-vdW-DF2": {"no_value": "It isn't settled in this method."}}, "explaining_quantities": {"about": "These are for the first supercell, and the charges that came out stable, except those whose energy is only an estimate. Each functional relaxes from the last one's structure, and stops once it's predicted to gain under 8 meV more (16 in r²SCAN, after its first step), so distances may be a few hundredths of an Å off its own minimum, or still the last one's. One k-point can split bonds that should be equal, by as much as 6% for a soft centre in a narrow gap, and so a splitting of that size doesn't show a real distortion. A guest's move off its site may be false too. Orbitals are Kohn–Sham ones at the supercell's one k-point, which misses the band edges, and count from that functional's own valence-band top with no correction for the cell's charge, so they aren't transition levels. The nearest atoms needn't all be bonded.", "host_band_edges_on_r²SCAN's_structure_with_the_mean_potentials_aligned": {"r²SCAN": {"valence_band_top_eV": 0.0, "conduction_band_bottom_eV": 4.67}, "HSE06": {"valence_band_top_eV": -0.74, "conduction_band_bottom_eV": 4.92}}, "host_static_permittivity_in_r²SCAN_principal_values": [12.8, 12.8, 12.8], "r²SCAN": {"moments_and_shares": "within VASP's atomic spheres", "by_charge": {"+3": {"is_settled": false, "nearest_atoms_Å": {"O": [1.38, 1.39, 1.39], "Y": [2.66]}, "largest_move_of_a_host_atom_Å": 0.89, "the_cell's_moment_μB": 0, "highest_filled_orbital": {"eV": -0.11, "percent_on_the_guest": 0}, "lowest_empty_orbital": {"eV": 4.41, "percent_on_the_guest": 1}}, "+2": {"is_settled": false, "nearest_atoms_Å": {"O": [1.37, 1.39, 1.39], "Y": [2.62]}, "largest_move_of_a_host_atom_Å": 1.02, "percent_of_the_trapped_carrier_on_the_guest": 1}, "+1": {"is_settled": false, "nearest_atoms_Å": {"O": [1.41, 1.41], "Y": [2.58, 2.6]}, "largest_move_of_a_host_atom_Å": 0.42, "the_cell's_moment_μB": 0, "highest_filled_orbital": {"eV": 1.94, "percent_on_the_guest": 31}, "lowest_empty_orbital": {"eV": 4.46, "percent_on_the_guest": 21}}, "0": {"is_settled": false, "no_atom_moved_in_this_functional": true, "nearest_atoms_Å": {"O": [1.48, 1.48], "Y": [2.49, 2.53]}, "largest_move_of_a_host_atom_Å": 0.41, "the_cell's_moment_μB": 1, "moment_on_the_guest_μB": 0.17, "highest_filled_orbital": {"eV": 3.54, "percent_on_the_guest": 24}, "lowest_empty_orbital": {"eV": 4.62, "percent_on_the_guest": 15}}, "-2": {"is_settled": false, "nearest_atoms_Å": {"O": [1.43], "Y": [2.34, 2.36, 2.38]}, "largest_move_of_a_host_atom_Å": 1.75, "the_cell's_moment_μB": 1, "moment_on_the_guest_μB": 0.2, "highest_filled_orbital": {"eV": 3.47, "percent_on_the_guest": 24}, "lowest_empty_orbital": {"eV": 4.63, "percent_on_the_guest": 18}}, "-3": {"is_settled": false, "nearest_atoms_Å": {"O": [1.49], "Y": [2.29, 2.35, 2.39]}, "largest_move_of_a_host_atom_Å": 1.87, "the_cell's_moment_μB": 0, "highest_filled_orbital": {"eV": 3.67, "percent_on_the_guest": 20}, "lowest_empty_orbital": {"eV": 5.09, "percent_on_the_guest": 0}}}}, "HSE06": {"moments_and_shares": "Hirshfeld's and Voronoi's, in our DFT code", "by_charge": {"+3": {"nearest_atoms_Å": {"O": [1.38, 1.39, 1.39], "Y": [2.65]}, "largest_move_of_a_host_atom_Å": 0.91, "the_cell's_moment_μB": 0, "highest_filled_orbital": {"eV": -0.12, "percent_on_the_guest": 0}, "lowest_empty_orbital": {"eV": 5.48, "percent_on_the_guest": 1}}, "+1": {"nearest_atoms_Å": {"O": [1.41, 1.41], "Y": [2.58, 2.61]}, "largest_move_of_a_host_atom_Å": 0.42, "the_cell's_moment_μB": 0, "highest_filled_orbital": {"eV": 2.24, "percent_on_the_guest": 46}, "lowest_empty_orbital": {"eV": 5.54, "percent_on_the_guest": 32}}, "0": {"nearest_atoms_Å": {"O": [1.48, 1.48], "Y": [2.49, 2.52]}, "largest_move_of_a_host_atom_Å": 0.41, "the_cell's_moment_μB": 1, "moment_on_the_guest_μB": 0.28, "highest_filled_orbital": {"eV": 3.91, "percent_on_the_guest": 38}, "lowest_empty_orbital": {"eV": 5.54, "percent_on_the_guest": 28}}, "-1": {"nearest_atoms_Å": {"O": [1.56, 1.57], "Y": [2.42, 2.47]}, "largest_move_of_a_host_atom_Å": 0.43, "the_cell's_moment_μB": 0, "highest_filled_orbital": {"eV": 4.0, "percent_on_the_guest": 36}, "lowest_empty_orbital": {"eV": 6.09, "percent_on_the_guest": 1}}, "-2": {"nearest_atoms_Å": {"O": [1.43], "Y": [2.35, 2.36, 2.37]}, "largest_move_of_a_host_atom_Å": 1.74, "the_cell's_moment_μB": 1, "moment_on_the_guest_μB": 0.33, "highest_filled_orbital": {"eV": 3.94, "percent_on_the_guest": 41}, "lowest_empty_orbital": {"eV": 5.65, "percent_on_the_guest": 32}}, "-3": {"nearest_atoms_Å": {"O": [1.49], "Y": [2.29, 2.35, 2.38]}, "largest_move_of_a_host_atom_Å": 1.87, "the_cell's_moment_μB": 0, "highest_filled_orbital": {"eV": 4.15, "percent_on_the_guest": 38}, "lowest_empty_orbital": {"eV": 6.1, "percent_on_the_guest": 0}}}}, "DD-RSH-CAM": {"moments_and_shares": "Hirshfeld's and Voronoi's, in our DFT code", "by_charge": {"+3": {"nearest_atoms_Å": {"O": [1.36, 1.37, 1.37], "Y": [2.65]}, "largest_move_of_a_host_atom_Å": 0.94, "the_cell's_moment_μB": 0, "highest_filled_orbital": {"eV": -0.12, "percent_on_the_guest": 0}, "lowest_empty_orbital": {"eV": 6.94, "percent_on_the_guest": 1}}, "+2": {"nearest_atoms_Å": {"O": [1.35, 1.37, 1.38], "Y": [2.62]}, "largest_move_of_a_host_atom_Å": 1.05, "the_cell's_moment_μB": 1, "moment_on_the_guest_μB": 0.0, "highest_filled_orbital": {"eV": 4.45, "percent_on_the_guest": 0}, "lowest_empty_orbital": {"eV": 7.06, "percent_on_the_guest": 1}}, "+1": {"nearest_atoms_Å": {"O": [1.39, 1.39], "Y": [2.57, 2.62]}, "largest_move_of_a_host_atom_Å": 0.44, "the_cell's_moment_μB": 0, "highest_filled_orbital": {"eV": 2.72, "percent_on_the_guest": 48}, "lowest_empty_orbital": {"eV": 7.18, "percent_on_the_guest": 30}}, "0": {"nearest_atoms_Å": {"O": [1.48, 1.48], "Y": [2.49, 2.53]}, "largest_move_of_a_host_atom_Å": 0.42, "the_cell's_moment_μB": 1, "moment_on_the_guest_μB": 0.28, "highest_filled_orbital": {"eV": 4.54, "percent_on_the_guest": 40}, "lowest_empty_orbital": {"eV": 7.19, "percent_on_the_guest": 27}}, "-2": {"nearest_atoms_Å": {"O": [1.42], "Y": [2.35, 2.36, 2.37]}, "largest_move_of_a_host_atom_Å": 1.74, "the_cell's_moment_μB": 1, "moment_on_the_guest_μB": 0.33, "highest_filled_orbital": {"eV": 4.54, "percent_on_the_guest": 42}, "lowest_empty_orbital": {"eV": 7.23, "percent_on_the_guest": 30}}, "-3": {"nearest_atoms_Å": {"O": [1.49], "Y": [2.3, 2.35, 2.38]}, "largest_move_of_a_host_atom_Å": 1.88, "the_cell's_moment_μB": 0, "highest_filled_orbital": {"eV": 4.75, "percent_on_the_guest": 39}, "lowest_empty_orbital": {"eV": 7.56, "percent_on_the_guest": 0}}}}}, "structure": {"host": {"relaxed_in": "r²SCAN", "relaxed_by": "our DFT code", "cell": {"a": 10.609}, "sites": [["Y", "8a", 0, 0, 0], ["Y", "24d", 0.2826, 0, 0.25], ["O", "48e", 0.0983, 0.1408, 0.6299]], "starting_structure": "a measured one from the Crystallography Open Database"}, "defect_in_r²SCAN": {"supercell_vectors_Å": [[0.0, 0.0, -10.609], [0.0, 10.609, 0.0], [10.609, 0.0, 0.0]], "the_16_nearest_atoms_from_the_guest_by_charge_Å": {"+3, not settled": [["O", 0.69, 0.63, -1.02], ["O", 0.51, -1.15, 0.58], ["O", -1.11, 0.6, 0.57], ["Y", -0.37, -0.36, 2.6], ["Y", 2.53, -0.75, -0.73], ["Y", -0.5, 2.58, -0.78], ["O", -1.82, -1.63, -1.71], ["Y", -0.4, -0.37, -3.02], ["O", -1.75, 1.28, -2.17], ["O", 1.07, -1.91, -2.16], ["Y", -0.35, -3.08, -0.75], ["Y", -3.1, -0.04, -0.76], ["O", 0.97, 3.38, 0.77], ["O", 1.02, 1.28, 3.22], ["O", 3.49, 0.94, 0.31], ["Y", 2.61, 2.31, 1.96]], "+2, not settled": [["O", 0.68, 0.63, -1.01], ["O", 0.52, -1.15, 0.57], ["O", -1.11, 0.63, 0.57], ["Y", -0.31, -0.3, 2.58], ["Y", -0.4, 2.62, -0.84], ["Y", 2.61, -0.59, -0.89], ["O", -1.73, -1.56, -1.77], ["O", -1.67, 1.34, -2.24], ["Y", -0.28, -0.3, -3.07], ["O", 1.16, -1.87, -2.21], ["Y", -3.02, 0.02, -0.82], ["Y", -0.27, -3.02, -0.81], ["O", 1.09, 1.34, 3.14], ["O", 1.05, 3.45, 0.71], ["O", 3.57, 1.0, 0.31], ["O", 1.23, -1.56, 3.52]], "+1, not settled": [["O", -1.15, 0.56, 0.6], ["O", 0.5, -1.19, 0.58], ["Y", -0.24, -0.24, 2.56], ["Y", -0.04, 2.42, -0.94], ["Y", 2.46, -0.41, -0.92], ["O", 1.56, 1.17, -2.18], ["O", -1.71, -1.5, -1.88], ["Y", -2.92, 0.09, -0.91], ["Y", -0.23, -2.93, -0.9], ["O", -1.55, 1.4, -2.29], ["O", 1.19, -1.81, -2.28], ["Y", -0.14, -0.17, -3.14], ["O", 1.18, 1.43, 2.99], ["O", 1.21, 3.51, 0.62], ["O", 3.64, 1.11, 0.19], ["O", -1.62, -1.88, 3.09]], "0, not settled": [["O", 0.57, -1.23, -0.58], ["O", 0.59, 0.41, 1.29], ["Y", 2.48, -0.23, 0.17], ["Y", -0.89, -0.05, -2.36], ["Y", -0.88, 2.36, 0.39], ["O", -2.16, 1.52, -1.18], ["Y", -0.91, -0.3, 2.89], ["O", -1.94, -1.81, 1.53], ["Y", -0.92, -2.93, -0.1], ["Y", -3.11, -0.19, 0.17], ["O", -2.32, -1.6, -1.43], ["O", -2.31, 1.15, 1.82], ["O", 3.06, 1.16, -1.48], ["O", 0.63, 1.17, -3.56], ["O", 0.17, 3.65, -1.11], ["O", 3.06, -1.64, 1.84]], "-2, not settled": [["O", -0.33, -0.5, 1.3], ["Y", 1.19, 0.85, -1.83], ["Y", 1.33, -1.89, 0.47], ["Y", -2.0, 0.95, 0.87], ["Y", -1.42, -1.4, -1.84], ["O", -0.34, 2.08, 2.0], ["O", 2.88, -0.55, -0.88], ["O", 2.36, -0.7, 2.04], ["O", -3.11, -0.61, -0.48], ["O", -0.3, -3.09, -0.86], ["O", 0.14, -0.63, -3.28], ["O", 2.3, 2.43, -0.55], ["Y", 1.01, 0.74, 3.19], ["Y", 3.47, 0.86, 0.73], ["O", -2.74, 2.31, -0.87], ["O", 0.19, -3.1, 2.02]], "-3, not settled": [["O", 0.68, -1.23, -0.5], ["Y", -0.67, 1.95, 0.98], ["Y", 2.06, -0.25, 1.1], ["Y", -0.71, -0.67, -2.18], ["O", -1.87, -1.89, -0.62], ["O", 0.78, 1.14, 2.69], ["Y", -0.46, -2.89, 0.79], ["Y", 1.6, 2.04, -1.6], ["O", 1.01, -1.86, 2.2], ["O", -2.31, 0.79, 2.18], ["Y", -0.62, -0.51, 3.2], ["Y", -3.1, -0.81, 0.85], ["O", 0.84, 0.68, -3.28], ["O", 3.29, 1.07, -0.49], ["O", 0.85, 3.47, -0.06], ["O", -2.07, 1.07, -2.94]]}}}, "notes": {"on all the methods": ["Charges from +3 to −3 were calculated, in a supercell of 80 atoms whose images lie 10.6 Å apart. There, at one mean-value k-point, away from Γ, VASP relaxed 133 defect structures with PBEsol, and then, with r²SCAN, the best at each charge that the defect held. A relaxation stops, often at its first step in the second functional, once it is predicted to gain under 4 meV more in the first or 8 meV in the second (16 after its first step), and that gain is counted. One that runs out of steps may have up to 50 meV left. The size correction (after Kumagai and Oba) uses a static permittivity of 12.8. Of the structures in PBEsol, 84 began from random places, at charges of +3, +2, +1, 0, −1, −2 and −3. Where PBEsol left other forms near the best there, the lowest few were relaxed in r²SCAN too. Last, seven in PBEsol began from the best structure of a nearby charge. That stage, with its finds carried to nearby charges, lowered the first supercell's own state by 0.34 eV at −2 and 0.42 eV at −3.", "Only its likeliest places and some random ones were calculated, so a lower one may have been missed.", "A guest that takes a host atom's site, and leaves that atom between the others, can count as this defect too, but the search often misses such forms. The values aren't compared with those of the two as separate defects, which may cost less.", "At a charge of −2 it has in effect taken one O's site in the first supercell, so the atom without a site is the host's.", "Only the nearest neighbours are listed, so longer bonds may be left out.", "Every value leaves out spin–orbit coupling, which in r²SCAN hardly changes the host's gap.", "The host was relaxed with its symmetry kept. On a coarser k-mesh that both codes took, VASP's gap with the supercell's PAW files differs from our DFT code's in HSE06 by −0.007 eV (−0.1%), and in DD-RSH-CAM by −0.018 eV (−0.3%).", "DD-RSH-CAM's share of exact exchange comes from the electronic permittivity in r²SCAN, and wasn't made self-consistent. Fitted to the screening in the random-phase approximation on r²SCAN's bands, its inverse range is 1.37 Å⁻¹.", "The search can still miss a lower structure. In 91 settled defects of a random sample, twelve further random starting structures at each charge that they held lowered the least energy at some Fermi level by over 0.1 eV in 11, in r²SCAN's first supercell. The median of those falls was 0.4 eV (17% of the gap), and the largest 1.9 eV. Counting unstable charges too, 27 of 424 states fell by over 0.1 eV. This record's values include no such further random structures.", "At a charge of −2 and −3, the stage with random starts replaced the search's earlier state, for a gain of under 0.5 eV. That earlier state didn't go on to any larger supercell or hybrid, where it could be the lower. ", "To scale any error here, 0.1 eV is 1.8% of this crystal's gap in HSE06. The tests and other runs of ours that the methods' notes cite mostly used earlier builds of the programs."], "on r²SCAN": ["Aligned by the mean electrostatic potential, HSE06's valence-band top lies 0.74 eV below r²SCAN's, and its conduction-band bottom 0.24 eV above r²SCAN's, whose gap is 4.67 eV with the supercell's settings. Unless it is said below, a deep level stays put while those edges move, so its depth changes by that edge's shift.", "With r²SCAN, VASP also relaxed the states that are stable or nearly so in a larger supercell, of 160 atoms whose images lie 15.0 Å apart, and corrected them likewise. That changed their energies by +0.04 eV at +3, +0.03 eV at +2, 0.00 eV at +2 with the electron trapped, +0.01 eV at +1, −0.02 eV at 0, −0.04 eV at −1, −0.04 eV at −2 and −0.03 eV at −3. The results include those changes, while the structures and the relaxation that follows a capture are the first cell's. Any other charge takes the change of the nearest one that was repeated without a trapped carrier. Counting from the valence-band top, the first cell alone gave (+3/+2) at 3.81 eV; (+2/+1) at 3.94 eV; (+1/0) at 4.54 eV; (0/−2) at 4.92 eV; (−2/−3) at 5.52 eV. Not all of that is settled.", "The level (0/−2) takes more than one electron at once, but there the charge −1 lies 0.00 eV higher, so near that a negative U isn't shown.", "At a charge of +3, it has 3 O at 1.39 Å, and one O atom has moved 0.9 Å towards it. At a charge of +1, it has 2 O at 1.41 Å. At a charge of 0, with one unpaired electron, it has 2 O at 1.48 Å. At a charge of −2, with one unpaired electron and 65% of the atoms' spin on one B and two Y, it has 1 O at 1.43 Å, and one O atom has moved 1.8 Å off its site. At a charge of −3, it has 1 O at 1.49 Å, and one O atom has moved 1.9 Å off its site. At a charge of +2 the defect has the localised electron. It is shared by two Y, which close from 4.23 to 4.03 Å and hold 28% and 26% of its orbital.", "From its element at 0 K, whatever else that would form, it costs 0.16 eV less.", "The following capture's numbers are only for information, and aren't settled, since the energy of one of its two charges isn't. At a charge of +2 the defect can capture a hole from the valence-band top, which frees 3.77 eV. The atoms then move, by 2.5 amu^½ Å in mass-weighted distance, and give 1.02 eV to phonons, so the emission peaks at 2.75 eV. Of that relaxation, 0.33 eV is the correction for the cell's size, mostly for the ions' polarisation beyond it. The motion and its forces are only those within the cell. By the forces that set off that motion, the phonons' mean energy is 51 meV, and so the Huang–Rhys factor is 20. That makes the band 0.54 eV wide at half its height in the cold, and 0.62 eV at 300 K. The two states' parabolas cross 1.9 eV up, which is the classical barrier to capture without light. Any error in HSE06's gap passes into these energies.", "That near the conduction-band bottom, and at so high a charge, (−2/−3) may not lie in the gap at all, given the error of the correction for the cell's size.", "At a charge of +2 the electron is loosely trapped. In our tests such ones came out up to 1.1 eV deeper than in HSE06, so that charge's energy and levels aren't settled. That charge may be the lowest in mid-gap, so the energy there isn't settled.", "These numbers aren't settled, and are only for information. The charges that came out stable are +3, +2, +1, 0, −2 and −3. With the Fermi level at the valence-band top, the formation energy came out at −4.71 eV at a charge of +2. A localised carrier's energy is from an orbital of the distorted cell without it, and moves with its band edge from r²SCAN to HSE06. Counted from the valence-band top, the runs put the level (+3/+2) at 3.77 eV and the level (+2/+1) at 3.95 eV. In mid-gap the formation energy came out at 0.01 eV.", "O₂ is taken as no richer than at 1000 K and 1 bar, and all else is at 0 K. With the Fermi level less than 2.82 eV above the valence-band top its energy is below zero, so it would form until it had pushed the Fermi level back.", "The level (−2/−3) lies inside r²SCAN's own conduction band, and would leave the gap if it moved with that edge to HSE06's. By this method, the last electron at a charge of −3 is bound hardly more deeply, if at all, than one that traps itself in the perfect crystal, which gains perhaps 0.41 eV with its self-interaction avoided. So it may belong or pass to the host, and that charge may not be stable. HSE06 often makes so wide a gap too narrow, by a few tenths of an eV or, in the widest, by over 2 eV, so levels may lie further from one edge or both than is given, and one just inside the true gap may be missed. The edges' error also passes into the formation energies of charged states, and of those with a shallow or localised carrier.", "The chemical potentials rest on energies at 0 K in r²SCAN, by our DFT code, of the elements, the host and any competing phases, each relaxed within its symmetry and searched for lower magnetic states in small cells. Those phases were picked from lists of known and predicted crystals by earlier calculations and learned potentials' estimates, so one may have been missed. Unmeasured cells that seem to be only the host with a little of the guest weren't counted."], "on HSE06": ["Our DFT code then relaxed the perfect cell and eight of the defect's structures in HSE06, on the same lattice. The perfect cell's atoms hardly moved. The valence-band top and the gap of 5.65 eV are HSE06's by our DFT code for the crystal's own cell, whose atoms were relaxed likewise, but on a k-mesh and with its symmetry kept. That hardly changed the gap.", "At each structure's end our DFT code searched for a lower electronic state, with the net spin free. The atoms were held in that search, so it can miss a state that is lower only once they have moved. For the states that count it found none more than 0.03 eV lower.", "With r²SCAN, VASP also relaxed the states that are stable or nearly so in a larger supercell, of 160 atoms whose images lie 15.0 Å apart, and corrected them likewise. That changed their energies by +0.04 eV at +3, 0.00 eV at +2, +0.01 eV at +1, −0.02 eV at 0, −0.04 eV at −1, −0.04 eV at −2 and −0.03 eV at −3. HSE06 wasn't run in that cell, and its energies at those charges are given the same changes. Any other charge takes the change of the nearest one that was repeated without a trapped carrier. Where its own electron is spread and not trapped, that state takes the change of the one without it.", "As the Fermi level rises through the gap, the defect's charge goes from +3 to +1, then 0, then −1, then −2, then −3. (+3/+1) lies 3.99 eV above the valence-band top and 1.66 eV below the conduction-band bottom. It takes more than one electron at once, but there the charge +2 lies 0.03 eV higher, so near that a negative U isn't shown. (+1/0) lies 4.62 eV above the valence-band top and 1.03 eV below the conduction-band bottom. (0/−1) lies 4.94 eV above the valence-band top and 0.71 eV below the conduction-band bottom. (−1/−2) lies 5.04 eV above the valence-band top and 0.61 eV below the conduction-band bottom. (−2/−3) lies 5.51 eV above the valence-band top and 0.14 eV below the conduction-band bottom.", "Counting from the valence-band top, the study from r²SCAN's energies, in the same gap, has (+3/+2) at 3.77 eV; (+2/+1) at 3.95 eV; (+1/0) at 4.52 eV; (0/−2) at 4.92 eV; (−2/−3) at 5.53 eV. That study's energy at a charge of +2 isn't plain r²SCAN's, whose self-interaction tends to spread a carrier. The trapped electron's energy is taken from its orbital, as calculated in the same structure without that carrier. Not all of that study's levels are settled.", "At a charge of +3, it has 3 O at 1.38 Å, and one O atom has moved 0.9 Å towards it. At a charge of +1, it has 2 O at 1.41 Å. At a charge of 0, with one unpaired electron, it has 2 O at 1.48 Å. At a charge of −1, it has 2 O at 1.56 Å. At a charge of −2, with one unpaired electron and 47% of the atoms' spin on one B and one Y, it has 1 O at 1.43 Å, and one O atom has moved 1.7 Å off its site.", "The defect's own relaxation in HSE06 gained 0.02 eV at +3, 0.01 eV at +2, 0.01 eV at +1, 0.00 eV at 0, 0.01 eV at −1, 0.01 eV at −2 and 0.02 eV at −3. With self-interaction taken out, the study in r²SCAN traps an electron 1.88 eV from the conduction-band bottom, at a charge of +2. Methods can differ by half an eV or more on such a carrier, even on one structure.", "The following capture's numbers are only for information, and aren't settled, since one of its two states isn't counted as stable. At a charge of +1 the defect can capture a hole from the valence-band top, which frees 3.96 eV. The atoms then move, by 7.7 amu^½ Å in mass-weighted distance, and give 2.44 eV to phonons, so the emission peaks at 1.52 eV. Of that relaxation, 0.32 eV is the correction for the cell's size, mostly for the ions' polarisation beyond it. The motion and its forces are only those within the cell. Any error in HSE06's gap passes into these energies. So this capture's relaxation probably includes a step from one well to another, which one pair of parabolas doesn't describe, and no phonon energy, Huang–Rhys factor, barrier or width is given. This capture is at the level (+2/+1), 3.96 eV above the valence-band top and 1.69 eV below the conduction-band bottom. That isn't among the levels above, since the state at a charge of +2 misses being stable by 0.03 eV where it comes nearest. In that state, with one unpaired electron and 61% of the atoms' spin on three Y, it has 3 O at 1.37 to 1.39 Å, and one O atom has moved 1.0 Å towards it.", "That near the conduction-band bottom, and at so high a charge, (−2/−3) may not lie in the gap at all, given the error of the correction for the cell's size.", "The charge −1 is stable by only 0.05 eV, which is within this method's error, so it may not be stable at all. In the study in r²SCAN, the last electron at a charge of −3 is bound hardly more deeply, if at all, than one that traps itself in the perfect crystal, which gains perhaps 0.41 eV with its self-interaction avoided. So it may belong or pass to the host, and that charge may not be stable. HSE06 often makes so wide a gap too narrow, by a few tenths of an eV or, in the widest, by over 2 eV, so levels may lie further from one edge or both than is given, and one just inside the true gap may be missed."], "on DD-RSH-CAM": ["Our DFT code then relaxed the perfect cell and eight of the defect's structures in DD-RSH-CAM, on the same lattice. The perfect cell's atoms moved by up to 0.01 Å, which gained 0.03 eV, and the defect's structures were given the same moves beforehand. The valence-band top and the gap of 7.08 eV are DD-RSH-CAM's by our DFT code for the crystal's own cell, whose atoms were relaxed likewise, but on a k-mesh and with its symmetry kept. That hardly changed the gap. DD-RSH-CAM's share of exact exchange falls from 100% at short range to 27% at long range, which is the inverse of the crystal's electronic permittivity, and is half way between at 0.3 Å.", "At each structure's end our DFT code searched for a lower electronic state, with the net spin free. The atoms were held in that search, so it can miss a state that is lower only once they have moved. For the states that count it found none more than 0.03 eV lower.", "With r²SCAN, VASP also relaxed the states that are stable or nearly so in a larger supercell, of 160 atoms whose images lie 15.0 Å apart, and corrected them likewise. That changed their energies by +0.04 eV at +3, 0.00 eV at +2, +0.01 eV at +1, −0.02 eV at 0, −0.04 eV at −1, −0.04 eV at −2 and −0.03 eV at −3. DD-RSH-CAM wasn't run in that cell, and its energies at those charges are given the same changes. Any other charge takes the change of the nearest one that was repeated without a trapped carrier. Where its own electron is spread and not trapped, that state takes the change of the one without it.", "As the Fermi level rises through the gap, the defect's charge goes from +3 to +2, then +1, then 0, then −2, then −3. (+3/+2) lies 5.07 eV above the valence-band top and 2.01 eV below the conduction-band bottom. (+2/+1) lies 5.31 eV above the valence-band top and 1.77 eV below the conduction-band bottom. (+1/0) lies 5.77 eV above the valence-band top and 1.31 eV below the conduction-band bottom. (0/−2) lies 6.10 eV above the valence-band top and 0.98 eV below the conduction-band bottom. It takes more than one electron at once, but there the charge −1 lies 0.02 eV higher, so near that a negative U isn't shown. (−2/−3) lies 6.64 eV above the valence-band top and 0.44 eV below the conduction-band bottom.", "Counting from the valence-band top, the study from r²SCAN's energies, in HSE06's gap of 5.7 eV, has (+3/+2) at 3.77 eV; (+2/+1) at 3.95 eV; (+1/0) at 4.52 eV; (0/−2) at 4.92 eV; (−2/−3) at 5.53 eV. That puts (+3/+2) 1.88 eV, (+2/+1) 1.70 eV, (+1/0) 1.14 eV, (0/−2) 0.74 eV and (−2/−3) 0.13 eV below HSE06's conduction-band bottom. That study's energy at a charge of +2 isn't plain r²SCAN's, whose self-interaction tends to spread a carrier. The trapped electron's energy is taken from its orbital, as calculated in the same structure without that carrier. Not all of that study's levels are settled.", "At a charge of +3, it has 3 O at 1.37 Å, and one O atom has moved 0.9 Å towards it. At a charge of +2, with one unpaired electron and 50% of the atoms' spin on two Y, it has 3 O at 1.35 to 1.38 Å, and one O atom has moved 1.1 Å towards it. At a charge of +1, it has 2 O at 1.39 Å. At a charge of 0, with one unpaired electron, it has 2 O at 1.48 Å. At a charge of −2, with one unpaired electron and 47% of the atoms' spin on one B and one Y, it has 1 O at 1.42 Å, and one O atom has moved 1.7 Å off its site.", "The defect's own relaxation in DD-RSH-CAM gained 0.09 eV at +3, 0.09 eV at +2, 0.07 eV at +1, 0.02 eV at 0, 0.02 eV at −1, 0.03 eV at −2 and 0.04 eV at −3. With self-interaction taken out, the study in r²SCAN traps an electron 1.88 eV from the conduction-band bottom, at a charge of +2. Methods can differ by half an eV or more on such a carrier, even on one structure.", "At a charge of +2 the defect can capture a hole from the valence-band top, which frees 5.07 eV. The atoms then move, by 2.5 amu^½ Å in mass-weighted distance, and give 1.08 eV to phonons, so the emission peaks at 4.00 eV. Of that relaxation, 0.29 eV is the correction for the cell's size, mostly for the ions' polarisation beyond it. The motion and its forces are only those within the cell. By the forces that set off that motion, the phonons' mean energy is 56 meV, and so the Huang–Rhys factor is 19. That makes the band 0.58 eV wide at half its height in the cold, and 0.65 eV at 300 K. The two states' parabolas cross 3.7 eV up, which is the classical barrier to capture without light. Any error in DD-RSH-CAM's gap passes into these energies. Stiff modes rule the phonons' mean energy, so the Huang–Rhys factor is a lower bound. This hybrid's light, as it's calculated here, wasn't checked against measurement.", "The charge +2 is stable by only 0.12 eV, which is within this method's error, so it may not be stable at all. In the study in r²SCAN, the last electron at a charge of −3 is bound hardly more deeply, if at all, than one that traps itself in the perfect crystal, which gains perhaps 0.41 eV with its self-interaction avoided. So it may belong or pass to the host, and that charge may not be stable. In our tests on oxides of Zn, Cd or main-group metals, DD-RSH-CAM's gap was usually wider than the measured one, in nine of them by 0.7 eV on average. So this gap may be too wide, and levels may lie nearer one edge or both than is given."]}, "run_times": ["HSE06 single point, with a search for lower states, in our DFT code, 2 runs (80 to 81 atoms): 388 to 1,051 s each on 8 vCPUs (AMD EPYC, Intel Xeon).", "HSE06 relaxation, with a search for lower states, in our DFT code (80 atoms): 11 s on one H200.", "HSE06 band edges of the host in our DFT code (40 atoms): 54 s on 16 vCPUs (AMD EPYC).", "HSE06 relaxation of the host's own cell in our DFT code (40 atoms): 318 s on 8 vCPUs (Intel Xeon).", "HSE06 band edges of the host in our DFT code (40 atoms): 151 s on 8 vCPUs (Intel Xeon).", "HSE06 relaxation, with a search for lower states, in our DFT code, 9 runs (81 atoms): 554 to 4,094 s each on 8 vCPUs (AMD EPYC, Intel Xeon).", "DD-RSH-CAM single point, with a search for lower states, in our DFT code, 2 runs (80 to 81 atoms): 528 to 709 s each on 8 vCPUs (AMD EPYC, Intel Xeon).", "DD-RSH-CAM relaxation, with a search for lower states, in our DFT code (80 atoms): 16 s on one H200.", "DD-RSH-CAM band edges of the host in our DFT code (40 atoms): 93 s on 16 vCPUs (AMD EPYC).", "DD-RSH-CAM relaxation of the host's own cell in our DFT code (40 atoms): 278 s on 8 vCPUs (AMD EPYC).", "DD-RSH-CAM band edges of the host in our DFT code (40 atoms): 675 s on 8 vCPUs (Intel Xeon).", "DD-RSH-CAM relaxation, with a search for lower states, in our DFT code, 8 runs (81 atoms): 985 to 3,267 s each on 8 vCPUs (AMD EPYC, Intel Xeon).", "HSE06 single point of a reference in our DFT code (12 atoms): 20 s on 8 vCPUs (AMD EPYC).", "r²SCAN single point, with a search for lower states, in our DFT code, 7 runs (80 to 81 atoms): 51 to 294 s each on 8 vCPUs (AMD EPYC, Intel Xeon).", "r²SCAN single point of a reference in our DFT code (12 atoms): 4 s on 8 vCPUs (AMD EPYC).", "G₀W₀ of the host in our DFT code (40 atoms): 73 s on 16 vCPUs (Intel Xeon).", "G₀W₀ of a doped supercell in our DFT code, 2 runs (81 atoms): 179 to 288 s each on 16 vCPUs (Intel Xeon)."]}